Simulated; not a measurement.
{"formula": "MgCr5S8", "space_group": "I-4m2", "property": "relaxed structure and formation energy", "method": {"name": "r²SCAN", "program": "dft", "known_error": "On compounds other than oxides and halides in our tests, it missed measured formation enthalpies by 0.06 eV per atom and volumes by 1.6% on average. Its competing phases and elements may have used any of our builds. Put on one zero, their energies agreed within 0.13 meV per atom in nine of ten, but about one magnetic run in fifty ended in another state."}, "notes": ["A learned potential took the relaxation's first steps, and DFT finished it. No distortion of lower symmetry was looked for, except any that an order of spins or orbitals brings, so the crystal may be unstable against one.", "The hull is built from a list of measured and predicted phases of these elements, in the same method. Most of those were relaxed by a learned potential and then loosely by DFT, which in a few left the potential's cell as it was.", "In our tests the cohesive energies of 22 transition metals missed by 0.4 eV per atom on average, and a compound carries its elements' errors in proportion.", "A label such as Cr1 counts that element's sites, in the structure's order.", "The formation energy is relative to hcp Mg, antiferromagnetic bcc Cr and orthorhombic S₈.", "r²SCAN can choose the wrong magnetic order, or give one to a crystal that really has none."], "caution": "Some of these results are doubtful; see the notes after them.", "values": {"formation_energy_eV_per_atom": -1.115, "energy_above_hull_meV_per_atom": 19, "cohesive_energy_eV_per_atom": 4.17, "band_gap_eV": 0.26, "gap_is_direct": false, "least_direct_gap_eV": 0.55, "density_g_per_cm3": 3.48, "volume_Å3_per_atom": 18.45, "magnetic_order": "ferromagnetic", "kind_of_order_is_decided_in_this_method": true, "net_moment_μB_per_formula_unit": 16.0, "dimensions_of_bonding": 3, "is_polar": false, "nearest_neighbours_Å": {"Cr–S": 2.38, "Mg–S": 2.41}, "neighbours": {"Mg": "4 S at 2.41 Å [MgS₄ tetrahedron, angles 105 to 118°]", "Cr1": "4 S at 2.38 Å [CrS₄ tetrahedron, angles 104 to 121°]", "Cr2": "6 S at 2.39 to 2.45 Å [CrS₆ octahedron, angles 82 to 98°]", "S1": "4 Cr (1 at 2.38, 2 at 2.43 and 1 at 2.45 Å)", "S2": "3 Cr (1 at 2.39 and 2 at 2.42 Å) and 1 Mg at 2.41 Å"}, "shortest_distances_of_other_pairs_Å": {"Cr–Cr": 3.53}, "lowest_mixture_of_other_formulas": [{"formula": "Cr3S4", "space_group": "C2/m", "share_of_atoms": 0.5, "formation_energy_eV_per_atom": -1.019, "structure_is_from": "the Materials Project"}, {"formula": "MgCr2S4", "space_group": "Fd-3m", "share_of_atoms": 0.5, "formation_energy_eV_per_atom": -1.248, "structure_is_from": "the Materials Project"}], "energy_above_that_mixture_meV_per_atom": 19}, "structure": {"cell": {"a": 7.321, "c": 9.638}, "sites": [["Mg", "2a", 0, 0, 0], ["Cr", "2c", 0, 0.5, 0.25], ["Cr", "8i", 0.2509, 0, 0.3752], ["S", "8i", 0.2178, 0, 0.6279], ["S", "8i", 0.2825, 0, 0.1286]], "relaxed_in": "r²SCAN", "before_relaxation": {"source": "a calculated one from the Alexandria database", "space_group": "F-43m", "cell": {"a": 10.132}, "sites": [["Mg", "4a", 0, 0, 0], ["Cr", "4c", 0.25, 0.25, 0.25], ["Cr", "16e", 0.6252, 0.6252, 0.6252], ["S", "16e", 0.3849, 0.3849, 0.3849], ["S", "16e", 0.862, 0.862, 0.862]]}}, "notes_on_the_results": {"notes": ["The crystal's relaxation began in space group F-43m with 14 atoms in the primitive cell, and didn't keep that symmetry.", "Through its 4 S, Mg shares corners with 12 Cr. Through its 4 S, Cr1 shares corners with 12 Cr (Cr–S–Cr 114 to 125°). Through its 6 S, Cr2 shares edges with 6 Cr, and corners with 3 Mg and 3 Cr (Cr–S–Cr 114 to 125°).", "No other structure of this formula was found to lie lower.", "The gap depends on the magnetic order: on the k-points of the final runs in r²SCAN, an order with opposed spins at +7.7 meV per Cr has a gap about 0.4 eV wider than the given order's.", "The band gap is indirect, from a point near k = (0, 0, 0.26) to the zone-boundary point k = (0, 0, 1). Both edges of the gap belong to the majority spin. The least direct gap within one spin lies at a point near k = (0, 0, 0.39). Here k is in the reciprocal axes of the conventional cell.", "Calculated moments can open a gap as narrow as this crystal's in one that is really a metal, as r²SCAN's do in TaSe₂, though a real gap may also be wider."]}, "run_times": {"relaxation_and_ground_state": ["The learned potential PET-OMat, first guess at the structure, which DFT may not use (14 atoms): 10 s on 4 vCPUs (AMD EPYC).", "r²SCAN single point, 7 runs (14 atoms, spin-polarised): from 11 s (5×5×5 k-mesh, light settings) to 32 s (7×7×7 k-mesh) on 4 vCPUs (AMD EPYC), summing to 2.3 min.", "r²SCAN single point, 14 runs (spin-polarised): from 9 s to 45 s (both of those: 28 atoms, 64 k-points, light settings) on 16 vCPUs (AMD EPYC), summing to 4.7 min.", "r²SCAN relaxation, 4 runs (spin-polarised): from 18 s (28 atoms, 32 k-points, 5 steps) to 37 s (28 atoms, 36 k-points, 6 steps) on 16 vCPUs (AMD EPYC), summing to 1.9 min.", "r²SCAN single point with band energies, 2 runs (14 atoms, 144 k-points, spin-polarised): 16 s (bands at 19 k-points) and 21 s (bands at 61 k-points) on 16 vCPUs (AMD EPYC).", "Together these used 2.1 vCPU-hours."]}}